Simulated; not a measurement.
{"formula": "C12H22O2", "space_group": "P2_1", "property": "band gap", "method": {"name": "HSE06, without phonons or spin–orbit coupling, but for the values that name the coupling", "program": "dft", "known_error": "In our tests on crystals of molecules or rare-gas atoms, HSE06's gap was 2 to 4.6 eV narrower than our G₀W₀'s and 3.8 narrower than one measured band gap, though 0.3 above one edge of absorption."}, "notes": ["HSE06's band edges were sought on its k-mesh, at points where the ground state's bands lie at or near their edges, and where its own levels pointed to a narrower gap. So a place that symmetry doesn't fix is usually taken from those bands, and is only rough.", "Coordinates of k are in the reciprocal axes of the conventional cell."], "values": {"band_gap_eV": 5.99, "gap_type": "indirect", "valence_top_at": "zone-boundary point k = (0, 0, 0.5)", "conduction_bottom_at": "near k = (0.5, 0.45, −0.47)", "least_direct_gap_eV": 6.16, "least_direct_gap_at": "near k = (0.27, 0.4, −0.5)", "band_gap_with_spin_orbit_eV": 5.99}, "structure": {"cell": {"a": 6.997, "b": 5.944, "c": 13.518, "beta": 92.75}, "sites": [["C", "2a", 0.006, 0, 0.289], ["C", "2a", 0.105, 0.7825, 0.8286], ["C", "2a", 0.08, 0.1607, 0.2092], ["C", "2a", 0.1714, 0.7102, 0.5133], ["C", "2a", 0.1713, 0.0406, 0.1226], ["C", "2a", 0.2038, 0.5717, 0.6928], ["C", "2a", 0.2201, 0.8094, 0.7372], ["C", "2a", 0.2229, 0.3286, 0.2561], ["C", "2a", 0.2567, 0.5463, 0.587], ["C", "2a", 0.3555, 0.9157, 0.1524], ["C", "2a", 0.3726, 0.3807, 0.5602], ["C", "2a", 0.4285, 0.7649, 0.0713], ["H", "2a", 0.0081, 0.8234, 0.2665], ["H", "2a", 0.0127, 0.7595, 0.1075], ["H", "2a", 0.054, 0.9443, 0.9494], ["H", "2a", 0.0158, 0.7231, 0.5175], ["H", "2a", 0.0961, 0.013, 0.357], ["H", "2a", 0.1547, 0.936, 0.6874], ["H", "2a", 0.183, 0.6673, 0.8795], ["H", "2a", 0.153, 0.4402, 0.3074], ["H", "2a", 0.2028, 0.6625, 0.4379], ["H", "2a", 0.2051, 0.1698, 0.0679], ["H", "2a", 0.2286, 0.8797, 0.5265], ["H", "2a", 0.2978, 0.4611, 0.7378], ["H", "2a", 0.2868, 0.433, 0.2], ["H", "2a", 0.3346, 0.8168, 0.2195], ["H", "2a", 0.337, 0.2406, 0.2983], ["H", "2a", 0.3677, 0.8607, 0.7548], ["H", "2a", 0.3296, 0.6263, 0.0544], ["H", "2a", 0.408, 0.3557, 0.4837], ["H", "2a", 0.4351, 0.2639, 0.6144], ["H", "2a", 0.4637, 1.0423, 0.1725], ["H", "2a", 0.4321, 0.1936, 0.9062], ["H", "2a", 0.4442, 0.859, 0.0027], ["O", "2a", 0.0352, 0.8986, 0.071], ["O", "2a", 0.073, 0.986, 0.8799]], "relaxed_in": "r²SCAN+rVV10", "starting_structure": "a measured one from the Crystallography Open Database"}, "ground_state": {"method": "r²SCAN+rVV10", "program": "dft", "energy_above_hull_meV_per_atom": 105, "band_gap_eV": 5.03, "magnetic_order": "none"}, "notes_on_the_results": {"notes": ["Spin–orbit coupling doesn't change the gap in r²SCAN on this structure, and so is taken not to change HSE06's.", "The remaining notes are on the crystal's structure and ground state.", "Its volume ends 6% smaller than in the measured structure from which it began. The calculation leaves out thermal and zero-point expansion."]}, "run_times": {"this_property": ["HSE06 single point with band energies (72 atoms, 8 k-points, bands at 6 k-points): 46 s on 16 vCPUs (AMD EPYC).", "r²SCAN single point, 2 runs (72 atoms): 12 s (18 k-points) and 25 s (64 k-points) on 16 vCPUs (AMD EPYC).", "r²SCAN single point with band energies, 3 runs (72 atoms, 18 k-points): from 20 s (bands at 24 k-points) to 28 s (bands at 40 k-points) on 16 vCPUs (AMD EPYC), summing to 76 s.", "r²SCAN+SOC single point with band energies (72 atoms, 18 k-points, with a search for the band edges over many further k-points): 2.4 min on 16 vCPUs (AMD EPYC).", "Together these used 81 vCPU-minutes.", "Of these, the runs added for a study of the band edges with spin–orbit coupling (methods run: r²SCAN, r²SCAN+SOC) used 69 vCPU-minutes.", "A calculation may also rest on runs that weren't added for it."]}}